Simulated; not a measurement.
{"compound": "Ce(C12H24N3)3", "formula": "C36H72CeN9", "g_per_mol": 771.2, "ligands_with_charges_guessed_from_their_bond_lengths": {"C12H24N3": "CC(C)N=C([N-]C(C)C)N1CCCCC1, bound by 2 N"}, "crystal": "The start is a measured structure (at 100 K, Qiao et al., 2018, doi:10.1021/jacs.7b13339; COD 4131936). As it's used here, it's in P-1 and is made of molecules, with 2 C36H72CeN9 in a primitive cell.", "method": "Plane-wave PAW DFT in VASP 6.6.1, at 520 eV, without spin–orbit coupling. rev-vdW-DF2 relaxed the crystal, with its cell and in its starting symmetry unless a mode at Γ proved clearly unstable, and the free molecule. r²SCAN-D4, r²SCAN+rVV10 and, in all but the dearest crystals, PBE0-D4 are single points on those structures. The compound is taken to stay this crystal and to evaporate whole: melting, other crystal forms, the loss of a ligand and decomposition weren't calculated, so a value doesn't show that it can be sublimed. Each molecule is in a cube that keeps it over 9 Å from its images, with a dipole correction. The crystal's k-mesh is 2×2×1 for its energies, in a primitive cell of 9.9×12.0×17.7 Å, and repeats over at least 10.5 Å for its relaxation. PBE0's exact exchange is cut off at 7 Å in both phases. No larger or smaller molecule was tried in the vapour. Its vibrations weren't calculated, so it has no vapour pressure, and the crystal's stability is untested.", "known_errors": ["In a check against measurements, rev-vdW-DF2 met our marks for enthalpies and temperatures, but missed our mark for changes between like compounds. They're mostly halides, carbonyls, cyclopentadienyls and β-diketonates, with no amide or alkoxide. Some vibrations, single points and gases' shapes were redone after its first scores.", "On 69 measured crystals the enthalpy's mean error was 13% in rev-vdW-DF2, 13% in r²SCAN-D4, 19% in r²SCAN+rVV10 and 11% in PBE0-D4, with biases of +8%, +3%, +17% and +3%. Part of that is the measurements', as two of one compound differ by 13% on average, in the 39 that have several. In rev-vdW-DF2 the change between 92 like pairs was off by 14 kJ/mol (81% of its mean size), with the right sign in 40 of the 53 changes of 10 kJ/mol or more.", "On 29, the kelvins at which a measured pressure is reached were off by 8%, 12%, 8% and 12%, in that order of methods, and the pressures by a mean 1.0, 1.6, 1.0 and 1.7 powers of ten. For the 16 metal-organics, hypothetical packings included, log10 of the calculated pressure over the measured one averaged +1.2, +1.9, +0.1 and +2.4, and 9 M(acac)3's entropies of sublimation were 12 to 20% too high, which r²SCAN+rVV10's high enthalpies offset.", "Hypothetical packings were off by 24% in 25 enthalpies and 15% in 6 temperatures, in rev-vdW-DF2. The worst temperature, ZrBr4's, was off by -44%.", "A second DFT program, our DFT code, repeated 44 early crystals' static energies on the same structures. It differed by a mean 1.5% in r²SCAN+rVV10, but was always lower in rev-vdW-DF2: by 4 to 7% for compounds with carbon, and by up to 18% for halides.", "In small crystals, 680 eV (six tested) or finer grids (five) moved the static energies by 0.6% at most. Another 3 Å on the least vacuum and the mesh's least repeat (eleven) moved them by up to 0.3%, or 2% in SbI3. A larger cell for the vibrations moved six crystals' entropies by up to 1.6%, and their lowest optical modes by up to 7%, but in 39 whose first cell had forces of over 0.04 eV/Å it moved the entropy by up to 6%, and in 17 of those a low mode by 10 to 58%. ", "For a random 30 early molecules of over 35 atoms, a longer search of the gas's shapes, from another seed, gained at most 0.6 kJ/mol (0.3% of the static energy). "], "spin": {"net_unpaired_electrons": "0", "about": "No other spin of the crystal's own molecule was calculated. The 4f shell of Ce is held in the core, and isn't counted."}, "sublimation": [{"change": "Ce(C12H24N3)3, crystal → Ce(C12H24N3)3, gas", "static_energy_kJ_per_mol": {"rev-vdW-DF2": 187.5, "r²SCAN-D4": 161.7, "r²SCAN+rVV10": 194.5, "PBE0-D4": 150.7, "range": "43.8 kJ/mol, 25% of their mean size"}, "enthalpy_at_298_K_kJ_per_mol_guessed_as_2RT_less": {"rev-vdW-DF2": 182.5, "r²SCAN-D4": 156.8, "r²SCAN+rVV10": 189.5, "PBE0-D4": 145.7, "range": "43.8 kJ/mol, 26% of their mean size"}}], "parts_of_the_first_static_energy_kJ_per_mol": {"parting_the_rigid_molecules_in_rev-vdW-DF2": 195.2, "their_relaxing_in_the_gas_in_rev-vdW-DF2": -7.7, "the_D4_term_of_r²SCAN-D4": 123.0, "the_D4_term_of_PBE0-D4": 188.0}, "in_rev-vdW-DF2": {"mean_bonds_Å": {"measured": {"Ce–N": 2.502}, "relaxed_crystal": {"Ce–N": 2.533}, "gas": {"Ce–N": 2.531}}, "crystal": {"density_g_per_cm3": 1.239, "short_contacts_between_molecules_Å": {"H···H": 2.19, "C···H": 2.84, "C···C": 3.53}, "space_group": "P-1", "hall_symbol": "-P 1", "cell_Å_and_degrees": [9.883, 11.95, 17.727, 82.151, 85.53, 88.603], "fractional_sites": "Ce 0.3537 0.2542 0.2887; N 0.6228 0.0249 0.1732; N 0.2288 0.5474 0.1323; N 0.2444 0.2470 0.5309; N 0.4094 0.0683 0.2386; N 0.5800 0.1965 0.2279; N 0.2073 0.3507 0.1860; N 0.3444 0.4638 0.2397; N 0.2065 0.1914 0.4095; N 0.4093 0.2702 0.4230; C 0.2371 0.9222 0.2409; C 0.3735 0.9308 0.3542; C 0.6360 0.3575 0.1298; C 0.7891 0.2994 0.2351; C 0.1209 0.1898 0.1362; C 0.2811 0.3201 0.0522; C 0.2969 0.5679 0.3487; C 0.5127 0.6020 0.2638; C 0.0071 0.3171 0.3928; C 0.9997 0.1080 0.3809; C 0.6143 0.1571 0.4477; C 0.6117 0.3678 0.4498; C 0.5683 0.9540 0.1226; C 0.7575 0.9909 0.1970; C 0.0969 0.5635 0.1013; C 0.3378 0.6133 0.0880; C 0.1918 0.1524 0.5849; C 0.2828 0.3441 0.5655; C 0.6638 0.9541 0.0504; C 0.8596 0.9854 0.1281; C 0.0559 0.6886 0.0933; C 0.3036 0.7396 0.0764; C 0.0709 0.1882 0.6361; C 0.1604 0.3868 0.6124; C 0.8054 0.9134 0.0723; C 0.1641 0.7614 0.0445; C 0.1046 0.2920 0.6729; C 0.3748 0.9507 0.2668; C 0.6918 0.2573 0.1825; C 0.1662 0.3122 0.1162; C 0.3622 0.5722 0.2668; C 0.0587 0.1980 0.4219; C 0.5288 0.2599 0.4671; C 0.5380 0.0957 0.2139; C 0.2596 0.4539 0.1854; C 0.2878 0.2348 0.4552; H 0.1571 0.9775 0.2633; H 0.2101 0.8338 0.2621; H 0.2373 0.9349 0.1781; H 0.4749 0.9458 0.3727; H 0.3451 0.8432 0.3769; H 0.3006 0.9887 0.3802; H 0.5732 0.3280 0.0880; H 0.7193 0.4086 0.0983; H 0.5720 0.4127 0.1635; H 0.7357 0.3594 0.2698; H 0.8763 0.3433 0.2023; H 0.8284 0.2294 0.2747; H 0.2065 0.1356 0.1559; H 0.0846 0.1583 0.0859; H 0.0378 0.1822 0.1817; H 0.3193 0.4066 0.0372; H 0.2462 0.2926 0.0001; H 0.3666 0.2644 0.0708; H 0.1872 0.5520 0.3502; H 0.3106 0.6481 0.3714; H 0.3432 0.4988 0.3865; H 0.5675 0.5374 0.3009; H 0.5249 0.6843 0.2840; H 0.5619 0.6065 0.2055; H 0.0503 0.3797 0.4241; H 0.0372 0.3395 0.3312; H 0.8956 0.3234 0.4006; H 0.8880 0.1079 0.3880; H 0.0305 0.1233 0.3191; H 0.0385 0.0237 0.4033; H 0.5558 0.0789 0.4632; H 0.7073 0.1479 0.4789; H 0.6436 0.1662 0.3858; H 0.6459 0.3823 0.3886; H 0.7021 0.3627 0.4829; H 0.5499 0.4415 0.4630; H 0.4663 0.9862 0.1093; H 0.5574 0.8647 0.1502; H 0.7512 0.9056 0.2314; H 0.7897 0.0496 0.2346; H 0.0224 0.5128 0.1401; H 0.0976 0.5345 0.0440; H 0.3552 0.5840 0.0311; H 0.4320 0.5959 0.1169; H 0.2739 0.1182 0.6219; H 0.1654 0.0844 0.5530; H 0.3200 0.4096 0.5195; H 0.3665 0.3223 0.6036; H 0.6231 0.8988 0.0127; H 0.6686 0.0405 0.0189; H 0.9575 0.9511 0.1478; H 0.8781 0.0718 0.0988; H 0.0410 0.7153 0.1508; H 0.9577 0.6992 0.0674; H 0.3837 0.7839 0.0373; H 0.3041 0.7729 0.1315; H 0.0416 0.1169 0.6802; H 0.9826 0.2083 0.6016; H 0.0809 0.4174 0.5737; H 0.1904 0.4593 0.6395; H 0.8766 0.9141 0.0211; H 0.7985 0.8246 0.0998; H 0.1358 0.8518 0.0415; H 0.1690 0.7407 0.9853; H 0.1823 0.2685 0.7144; H 0.0141 0.3214 0.7057; H 0.4519 0.8920 0.2450; H 0.7487 0.2014 0.1460; H 0.0782 0.3619 0.0938; H 0.3095 0.6400 0.2307; H 0.0245 0.1797 0.4832; H 0.4985 0.2455 0.5291"}, "gas": {"Ce(C12H24N3)3": {"search": "The learned potential OrbMol-v2 relaxed 48 shaken starts, with any groups turned, and no other isomer tried. DFT relaxed the shape that it has in the crystal's start, and the potential's lowest. The first ended lower, by 0.6 kJ/mol.", "ligand_atoms_at_bonding_distance": "Ce has 6 N", "dipole_D": 0.2, "structure_Å": "Ce -0.011 -0.065 -0.092; N -2.648 -2.961 -2.036; N -0.485 0.746 4.178; N 3.151 2.132 -2.164; N -0.508 -2.317 -1.135; N -2.195 -0.782 -1.151; N 0.212 -0.670 2.356; N -0.780 1.327 1.874; N 2.396 0.349 -0.754; N 0.826 1.724 -1.676; C 1.119 -4.145 -1.003; C 1.187 -2.481 -2.901; C -3.845 -0.474 0.640; C -3.974 0.861 -1.501; C 1.440 -2.675 3.043; C -1.022 -2.787 2.499; C 0.402 3.460 1.593; C -2.119 3.340 1.493; C 3.528 0.832 1.371; C 4.087 -1.233 0.025; C -0.373 1.224 -3.756; C -0.683 3.433 -2.575; C -2.593 -4.376 -1.705; C -3.415 -2.641 -3.234; C 0.522 0.347 5.150; C -1.759 1.162 4.752; C 4.181 1.467 -2.955; C 3.074 3.573 -2.348; C -4.011 -4.929 -1.536; C -4.841 -3.195 -3.162; C 0.780 1.490 6.135; C -1.584 2.281 5.782; C 5.565 2.078 -2.716; C 4.427 4.214 -2.024; C -4.829 -4.685 -2.808; C -0.525 1.902 6.822; C 5.526 3.599 -2.895; C 0.285 -3.256 -1.927; C -3.599 -0.484 -0.876; C 0.106 -1.929 3.092; C -0.856 2.763 2.134; C 3.665 0.236 -0.038; C 0.303 2.312 -2.908; C -1.778 -2.023 -1.454; C -0.359 0.458 2.808; C 2.122 1.401 -1.545; H 1.799 -3.526 -0.395; H 1.732 -4.856 -1.580; H 0.476 -4.715 -0.314; H 0.575 -1.892 -3.602; H 1.820 -3.167 -3.488; H 1.845 -1.785 -2.351; H -3.642 -1.470 1.065; H -4.889 -0.205 0.873; H -3.179 0.254 1.135; H -3.355 1.667 -1.074; H -5.031 1.107 -1.309; H -3.809 0.852 -2.590; H 1.709 -2.900 1.997; H 1.385 -3.629 3.591; H 2.250 -2.068 3.476; H -1.989 -2.267 2.593; H -1.100 -3.756 3.021; H -0.839 -2.982 1.428; H 1.299 3.082 2.109; H 0.350 4.551 1.745; H 0.518 3.262 0.513; H -2.097 3.186 0.401; H -2.200 4.423 1.680; H -3.023 2.848 1.884; H 3.280 1.904 1.308; H 2.723 0.322 1.928; H 4.467 0.728 1.942; H 5.043 -1.349 0.559; H 3.326 -1.826 0.560; H 4.196 -1.657 -0.985; H 0.360 0.453 -4.044; H -0.806 1.649 -4.677; H -1.180 0.733 -3.186; H -1.524 3.034 -1.983; H -1.097 3.886 -3.489; H -0.200 4.224 -1.981; H -2.003 -4.491 -0.783; H -2.085 -4.963 -2.504; H -2.906 -3.087 -4.120; H -3.409 -1.551 -3.374; H 1.436 0.071 4.604; H 0.195 -0.545 5.732; H -2.232 0.287 5.256; H -2.429 1.463 3.934; H 3.930 1.570 -4.037; H 4.164 0.394 -2.721; H 2.279 3.961 -1.695; H 2.807 3.837 -3.396; H -3.957 -6.007 -1.308; H -4.493 -4.430 -0.676; H -5.347 -3.027 -4.128; H -5.410 -2.642 -2.395; H 1.207 2.350 5.588; H 1.527 1.167 6.880; H -2.554 2.485 6.268; H -1.276 3.208 5.268; H 6.291 1.621 -3.409; H 5.898 1.840 -1.690; H 4.657 4.053 -0.956; H 4.363 5.303 -2.190; H -5.858 -5.062 -2.690; H -4.374 -5.255 -3.641; H -0.354 2.737 7.521; H -0.895 1.053 7.428; H 5.318 3.836 -3.956; H 6.507 4.041 -2.658; H -0.367 -3.904 -2.541; H -4.254 -1.262 -1.305; H -0.152 -1.748 4.151; H -0.894 2.960 3.219; H 4.460 0.802 -0.554; H 1.119 2.736 -3.520"}}}, "run_times": ["r²SCAN single point on a molecule, to choose its spin, in VASP (118 atoms): 122 s on 32 vCPUs (AMD EPYC).", "rev-vdW-DF2 relaxation of a crystal and its cell in VASP (236 atoms): 1,657 s on 32 vCPUs (AMD EPYC).", "single points on a crystal, up to r²SCAN+rVV10, in VASP (236 atoms): 1,068 s on 32 vCPUs (AMD EPYC).", "single points on a crystal, up to PBE0, in VASP (236 atoms): 4,843 s on 32 vCPUs (Intel Xeon).", "rev-vdW-DF2 single point on a molecule in its crystal's shape, in VASP (118 atoms): 254 s on 32 vCPUs (Intel Xeon).", "a search of a molecule's shapes, with the learned potential OrbMol-v2 (118 atoms): 678 s on 8 vCPUs (Intel Xeon).", "rev-vdW-DF2 relaxation of a molecule in VASP, 2 runs (118 atoms): 3,028 to 6,162 s each on 32 vCPUs (AMD EPYC, Intel Xeon).", "single points on a molecule, up to r²SCAN+rVV10, in VASP (118 atoms): 1,089 s on 32 vCPUs (AMD EPYC).", "single points on a molecule, up to PBE0, in VASP (118 atoms): 5,046 s on 32 vCPUs (Intel Xeon)."]}